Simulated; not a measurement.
{"fragment": "AlH(CH3)2", "formula": "AlC2H7", "covered_by": "hfac*, 4 in the cell, or 2.2 a nm²", "abbreviations": {"hfac": "hexafluoroacetylacetonate, C5HO2F6"}, "face": "θ-CuAl₂(001)", "about": "Part of a network of reactions for the thermal atomic layer deposition of CuAl2 on itself. The slab was cut from the crystal at rev-vdW-DF2's lattice (a = 6.044, c = 4.870 Å), and is 7.1 Å thick, with its lowest 55% of atoms held and Al outermost. In rev-vdW-DF2 it had the lowest surface energy of 29 endings of 9 low-index faces that aren't polar, each in its smallest cell, at chemical potentials midway between those of the film's equilibria with its two neighbouring solids. In rev-vdW-DF2's tests of this slab with Cl, CO and an adatom, a finer k-mesh than the energies' moved an energy of adsorption by up to 0.07 eV (5.8%), a wider cell (where the site was the same) by 0.02 eV (1.8%), and more held layers by 0.10 eV (8.0%), where the percentages are of those energies' mean size. The film is taken to be this form of the crystal, though it may grow in another, or be amorphous.", "method": "Plane-wave PAW DFT in our DFT code. rev-vdW-DF2 made the structures and vibrations, from starts that learned potentials proposed, and r²SCAN+rVV10, optB88-vdW and RPBE are single points on those structures. optB88-vdW is close kin to rev-vdW-DF2, so their agreement shows little. RPBE has no dispersion, so it binds large fragments too weakly, to the slab and to each other. A star marks what is adsorbed. Energies are electronic, with no zero-point energy unless they say so. PET-MAD ran with D3 dispersion. The slab is Al80Cu30, with its lowest 60 atoms held, in a cell of 1.83 nm² by 32.5 Å, with a dipole correction. Its k-mesh is 2×2 shifted for structures and 3×3 for energies, which are extrapolated from a Gaussian smearing of 0.2 eV. Each energy had a search for lower electronic states. rev-vdW-DF2's also tested for a magnet, and the other methods have spin only where it found one. In a bond or a structure the slab's atoms are marked (s) and the layer's (l), and z is from the slab's highest atom under the layer alone. Atoms count as bonded within 1.22 times the sum of their covalent radii plus 0.1 Å, and hollows of different stacking aren't told apart. Wavenumbers are with the slab held still, so by the reduced mass the stretch of a bond to one of its atoms is too low, by up to about half where that atom is much the lighter. The layer is held still too, so the stretch of a heavy atom's bond to one of its light atoms can be several times too low. The layer's copies are spectators, and whatever the equation names is added to them. Every structure has that same count, which stay whole on the slab but are arranged anew, and its energy is taken against the layer alone, as its own search arranged it, which needn't be the lowest way. What is added can squeeze the spectators into the rest of a small cell, which can cost more than on a wide face at this coverage. Only a metal atom that is added, bare or in a complex, may bond to spectators, and not if one of its ligands is their like. Any other bond to one counts as another species, and so as another step. Whether such a layer would form, or last at a process's temperature, isn't tested here.", "the_layer_alone_in_rev-vdW-DF2": {"copies_by_their_bonds": {"C to 1 Al; O to 1 Al; O to 2 Al": 2, "C to 1 Al; O to 2 Al (×2)": 2}}, "known_errors": ["Against 9 binding energies of H, O and small molecules on Ru, Rh and Ir, derived from measurements, the mean absolute error was 0.33 eV (29% of the mean size) in rev-vdW-DF2, 0.49 (43%) in r²SCAN+rVV10, 0.33 (29%) in optB88-vdW and 0.29 (25%) in RPBE. In rev-vdW-DF2, all of them were too strong. RPBE's error is mostly that of NH₃ and two alkanes, which it binds too weakly or not at all. In rev-vdW-DF2, 7 differences between them of over 0.2 eV (0.61 on average) were 25% off, and 100% had the right sign. So rev-vdW-DF2 missed our pass mark (0.2 eV and 25%, with differences under 50% off and 85% right in sign). Trends between faces are barely tested. No measured case had a halogen, a precursor or a large ligand, or was on Mo or a compound.", "In all 26 whole reactions that were checked against tabulated enthalpies (of metal halides, carbonyls and RuO₄), all four methods put the way from the gaseous precursor to the film too far uphill, by a mean 1.6 to 1.9 eV a molecule (47% to 57% of the mean size). Their spread doesn't show this error, and how it's shared among the steps is unknown.", "That check is of clean faces. Among spectators only two values were checked, water's binding among O on Ru and CO's barrier to burning among O on Rh (with 0.44 of a layer, against the measured 0.5), and the mean absolute error was 0.18 eV (20% of the mean size) in rev-vdW-DF2, 0.33 (37%) in r²SCAN+rVV10, 0.18 (21%) in optB88-vdW and 0.27 (30%) in RPBE. These are too few for a pass.", "A lower arrangement may exist. A fragment that is no step's reactant has seldom had such a start.", "Of 161 random states and tops on covered faces, a search twice as long from another seed found one lower by over 0.1 eV for 29 (18%), by 1.12 eV at most, and only a higher one for 25. It found one for 1 of the 2 that had none.", "In 14 random cases with no spin in the narrower cells, VASP's r²SCAN+rVV10 gave the saddles' heights over their two ends within 0.008 eV of this program's on average (1.0% of their mean size), and 0.04 eV at worst."], "search": "The learned potential PET-MAD relaxed 112 starts, and then 96 changes to the lowest. The starts brought the free molecule down onto the layer or into a hole in it, or took its poses from the clean face, so a lower form may lie behind a barrier. Some were set aside, as a spectator broke up (14 starts). Another learned potential relaxed the lowest again. DFT relaxed 6 of the proposed structures.", "reaction": "AlH(CH3)2(g) → AlH(CH3)2*", "its_energy_eV": {"covered": {"rev-vdW-DF2": -1.45, "r²SCAN+rVV10": -1.78, "optB88-vdW": -1.55, "RPBE": -0.34, "range": "1.44 eV, 112% of their mean size (0.33 eV without RPBE)", "signs": "agree"}, "clean": {"rev-vdW-DF2": -1.53, "r²SCAN+rVV10": -1.71, "optB88-vdW": -1.57, "RPBE": -0.97}}, "rise_from_the_clean_face_eV": {"rev-vdW-DF2": 0.09, "r²SCAN+rVV10": -0.07, "optB88-vdW": 0.01, "RPBE": 0.63, "range": "0.70 eV, 350% of their mean size (0.16 eV without RPBE)", "signs": "differ"}, "entrance": "PET-MAD pressed the molecule through the layer onto the slab and lifted it off in several ways, and DFT relaxed only the highest point of the lowest one or two, with the height of its centre held and springs that keep its bonds from stretching far, which can raise it. A point whose layer then moved by over 0.8 Å is passed over, so the easiest way in may be lower. It lay 5.6 Å from the slab, and at -0.22 eV against the free molecule in rev-vdW-DF2. So no clear barrier over the gas was seen, but the potential may hide one further in. The layer moved by up to 0.5 Å in that relaxation, so a point further in may lie higher.", "in_rev-vdW-DF2": {"bonded": "Al to 3 Al; C to 1 Al; H to 1 Al", "bonded_on_the_clean_face": "Al to 3 Al; H to 1 Al", "bonds_to_the_slab_Å": {"Al1–Al(s)": [2.64, 2.74, 2.96], "C2–Al(s)": [2.22], "H10–Al(s)": [1.71]}, "own_bonds_Å": {"Al1–C2": 2.07, "Al1–C6": 1.96, "Al1–H10": 1.75}, "bader_charge_e": "not given, as its basins were doubtful", "work_function_eV": {"the_layer_alone": 5.09, "with_it": 4.96}, "wavenumbers_cm-1": "102 138 145 163 183 200 218 251 292 485 529 555 625 638 668 681 1174 1191 1232 1355 1374 1399 1404 1466 2905 2941 2970 2988 3019 3040", "to_the_nearest_spectators_Å": ["H5–O(l) 2.26", "H5–F(l) 2.37", "Al1–F(l) 3.47"], "structure_Å": "Al1 0.00 0.00 1.83; C2 -0.91 -1.82 2.16; H3 -1.81 -1.36 2.60; H4 -0.17 -2.01 2.96; H5 -1.21 -2.86 1.95; C6 0.21 0.79 3.61; H7 0.92 0.17 4.17; H8 0.60 1.81 3.58; H9 -0.75 0.81 4.15; H10 1.66 -0.35 1.42; Al(s) -1.14 0.85 -0.40; Al(s) 1.75 -0.18 -0.28; Al(s) -0.81 -2.16 -0.03; O(l) 0.32 -4.49 1.60; F(l) -3.40 -3.77 1.81; F(l) -1.88 2.69 2.94"}, "notes": ["Some of the clean face's values are from a cell of another width."], "run_times": ["a search for a fragment's layers with the learned potential PET-MAD (208 atoms): 3,384 s on 16 vCPUs (AMD EPYC).", "anneals by molecular dynamics, and relaxations with a learned potential, and not DFT (166 atoms): 98 s on one shared H100.", "relaxations with a learned potential, and not DFT, 2 runs (166 to 176 atoms): 2 to 3 s each on one shared H100.", "rev-vdW-DF2 relaxation of a slab in our DFT code, 11 runs (166 to 176 atoms): 114 to 1,037 s each on 16 vCPUs (AMD EPYC, Intel Xeon).", "rev-vdW-DF2 single point on a slab in our DFT code, with a search for lower electronic states, 4 runs (166 atoms): 51 to 302 s each on 16 vCPUs (AMD EPYC).", "a search for a fragment's poses with the learned potential PET-MAD (120 atoms): 1,030 s on 16 vCPUs (AMD EPYC).", "a search for a fragment's poses among spectators with the learned potential PET-MAD (176 atoms): 4,478 s on 16 vCPUs (Intel Xeon).", "a run of our DFT code that needed more memory, 5 runs (166 to 176 atoms): 219 to 665 s each on 16 vCPUs (AMD EPYC, Intel Xeon).", "rev-vdW-DF2 single point on a slab in our DFT code, with a search for lower electronic states, 5 runs (166 to 176 atoms): 218 to 752 s each on 32 vCPUs (AMD EPYC, Intel Xeon).", "r²SCAN+rVV10 single point on a slab in our DFT code, with a search for lower electronic states, 5 runs (166 to 176 atoms): 300 to 1,025 s each on 16 vCPUs (AMD EPYC, Intel Xeon).", "optB88-vdW single point on a slab in our DFT code, with a search for lower electronic states, 5 runs (166 to 176 atoms): 122 to 475 s each on 16 vCPUs (AMD EPYC, Intel Xeon).", "RPBE single point on a slab in our DFT code, with a search for lower electronic states, 5 runs (166 to 176 atoms): 118 to 433 s each on 16 vCPUs (AMD EPYC, Intel Xeon).", "rev-vdW-DF2 force constants of an adsorbate by finite differences in our DFT code, 2 runs (176 atoms): 1,277 to 2,527 s each on 16 vCPUs (AMD EPYC, Intel Xeon).", "rev-vdW-DF2 relaxation with a molecule's height held in our DFT code, with the learned potential PET-MAD choosing the steps, 2 runs (176 atoms): 285 to 676 s each on 16 vCPUs (AMD EPYC)."]}